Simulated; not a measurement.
{"formula": "As2S3", "space_group": "P2_1/c", "property": "orbital make-up of the electronic states", "method": {"name": "r²SCAN+rVV10, with Löwdin's projections of the states", "program": "our DFT code", "known_error": "In our tests on 61 crystals, our DFT code and VASP agreed within 0.05 eV on a centre and 1 point on a share nine times in ten, but another choice of orbitals often changes a share by 10 to 60% of itself, and typically moves a centre by 0.1 eV, or by 0.3 for an early metal's d and 0.7 for a metal's p."}, "notes": ["Our DFT code projects the states on free atoms' orbitals, made orthogonal by Löwdin's method, and our own script averages over energy, so counts and shares are approximate.", "A shell's centre is the mean energy of the middle 80% of its filled states, over all its element's atoms, and its marks are the means around their 10% and 90% points. Its count includes its share of the bonds, so a formally empty shell has one too.", "Energies are from the valence-band top, and states are counted down to −17 eV. A shell may have gaps between its marks, so its centre is a mean and needn't be a level. Weight in a distant band can pull a mark far out, and the centre too.", "The shares of the highest filled and the lowest empty state are means over any states that are degenerate with them. Those within 0.3 eV can differ, since a flatter band nearby can outweigh that state.", "The rest of the states lies in shells that aren't named, such as most elements' outer s, or in no orbital, as between the atoms.", "The remaining notes are on the crystal's structure and ground state.", "The gap in r²SCAN+rVV10 is typically 20 to 30% too narrow, by our tests."], "structure": {"cell": {"a": 4.28, "b": 9.634, "c": 12.196, "beta": 110.06}, "sites": [["As", "4e", 0.0988, 0.3074, 0.2342], ["As", "4e", 0.3759, 0.179, 0.0129], ["S", "4e", 0.0572, 0.706, 0.1224], ["S", "4e", 0.1669, 0.1027, 0.1516], ["S", "4e", 0.3868, 0.6222, 0.9006]], "relaxed_in": "r²SCAN+rVV10", "starting_structure": "a measured one from the Crystallography Open Database"}, "values": {"filled_shells": {"As 4s": {"electrons_per_atom": 1.8, "centre_eV": -10.06, "lower_mark_eV": -15.1, "upper_mark_eV": -2.0}, "As 4p": {"electrons_per_atom": 2.7, "centre_eV": null, "lower_mark_eV": null, "upper_mark_eV": -1.1}, "S 3p": {"electrons_per_atom": 4.4, "centre_eV": -2.54, "lower_mark_eV": -6.6, "upper_mark_eV": -0.6}}, "shares_within_0.3_eV_of_the_valence_band_top_percent": {"S 3p": 78, "As 4p": 13, "As 4s": 7, "the rest": 3}, "shares_within_0.3_eV_of_the_conduction_band_bottom_percent": {"As 4p": 46, "S 3p": 34, "As 4s": 8, "the rest": 13}, "shares_of_the_highest_filled_state_percent": {"S 3p": 84, "As 4p": 8, "As 4s": 6, "the rest": 2}, "shares_of_the_lowest_empty_state_percent": {"As 4p": 49, "S 3p": 30, "As 4s": 7, "the rest": 14}}, "ground_state": {"method": "r²SCAN+rVV10", "program": "our DFT code", "energy_above_hull_meV_per_atom": 0, "magnetic_order": "none"}, "notes_on_the_results": {"notes": ["Part of As 4p lies far down, among the s bands, which pull its lower mark down to −12.3 eV, and can pull its centre too, which comes out at −4.32 eV, so neither is given as a value."]}, "run_times": {"this_property": ["Our DFT code, r²SCAN+rVV10 single point with density of states (20 atoms, 54 k-points, 390-point k-mesh for the density of states): 27 s on 16 vCPUs (AMD EPYC)."]}}